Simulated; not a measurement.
{"formula": "InVSbO6", "space_group": "C2/c", "property": "dielectric response", "method": {"name": "r²SCAN+U (U = 1 eV on V) finite displacements for the vibrations and the Born charges, by forces and Berry phases, and HSE06 perturbation theory for the electronic permittivity, at 0 K, in its magnetic order", "program": "dft", "known_error": "In our tests of this method on magnetic insulators in which HSE06 gave a value, most of them with a U, the electronic permittivity was typically 5% from the measured one (12 crystals, whose mean errors reached 10%), and the static one typically 7% (15, many measured at room temperature, whose mean errors reached 21%)."}, "notes": ["Perturbation theory here doesn't take r²SCAN with spin, so the electronic permittivity is HSE06's, on the same structure.", "The indices and the reflectance, at normal incidence, hold well below the gap and above the vibrations, and the polarisability is by Clausius and Mossotti's relation. A single permittivity is a mean over directions, and the single index and the reflectance follow from the mean electronic permittivity. The principal indices are listed lowest first, and the birefringence is their spread.", "Tensors have x along a and y in the plane of a and b, and a Born tensor is that of the atom at its site's listed position, with a row for each direction of the field. An element's sites are numbered in the structure's order.", "The listed frequencies are harmonic, at Γ and transverse, with each degenerate set given once. Stability away from Γ wasn't calculated.", "The values leave out spin–orbit coupling.", "The remaining notes are on the crystal's structure and ground state.", "r²SCAN+U can choose the wrong magnetic order, or give one to a crystal that really has none.", "A U can give moments to a compound with one d electron that really has none, as it does the metal SrVO₃, and VO₂, whose ions really pair.", "With a U, an order of the d orbitals can distort a crystal far more than it really does."], "caution": "Some of these results are doubtful; see the notes after them.", "structure": {"cell": {"a": 5.045, "b": 8.99, "c": 9.161, "beta": 90.78}, "sites": [["In", "4a", 0, 0, 0], ["V", "4e", 0, 0.3369, 0.25], ["Sb", "4e", 0, 0.6628, 0.25], ["O", "8f", 0.144, 0.4945, 0.1349], ["O", "8f", 0.1727, 0.1744, 0.1332], ["O", "8f", 0.1871, 0.1798, 0.6366]], "relaxed_in": "r²SCAN+U (U = 1 eV on V)", "starting_structure": "a calculated one from the Alexandria database"}, "values": {"static_permittivity": 18.0, "electronic_permittivity": 4.59, "ionic_permittivity": 13.4, "refractive_index": 2.14, "principal_refractive_indices": [1.976, 2.206, 2.234], "birefringence": 0.258, "reflectance_below_the_gap": 0.132, "electronic_polarisability_Å3_per_formula_unit": 13.5, "static_permittivity_tensor": [[23.9, 0, 5.2], [0, 15.5, 0], [5.2, 0, 14.5]], "electronic_permittivity_tensor": [[4.97, 0, 0.15], [0, 4.87, 0], [0.15, 0, 3.93]], "born_charges_e": [{"site": "In", "mean": 3.94, "tensor": [[3.82, -0.27, 0.18], [0.29, 3.57, 0.01], [-0.02, -0.05, 4.43]]}, {"site": "V", "mean": 5.02, "tensor": [[6.2, 0, 0.83], [0, 5.19, 0], [0.59, 0, 3.67]]}, {"site": "Sb", "mean": 4.71, "tensor": [[5.56, 0, -0.28], [0, 5.56, 0], [0.29, 0, 3.01]]}, {"site": "O1", "mean": -2.2, "tensor": [[-2.09, -0.36, 0.62], [-0.35, -2.66, 0.46], [0.7, 0.32, -1.84]]}, {"site": "O2", "mean": -2.17, "tensor": [[-2.31, 0.42, -0.16], [0.48, -2.4, -0.76], [-0.27, -0.74, -1.81]]}, {"site": "O3", "mean": -2.47, "tensor": [[-3.39, 0.37, -0.83], [0.46, -2.1, -0.31], [-0.86, -0.44, -1.91]]}], "infrared_active_frequencies_cm-1": [113, 140, 155, 165, 177, 192, 200, 224, 225, 294, 303, 322, 360, 368, 377, 445, 471, 490, 492, 520, 561, 568, 596, 649, 663, 680, 691], "permittivity_that_each_adds": [2.86, 0.0, 0.4, 1.12, 0.21, 0.6, 0.01, 0.35, 0.04, 2.27, 1.01, 0.07, 0.03, 0.24, 0.08, 1.2, 1.07, 0.44, 0.41, 0.47, 0.18, 0.01, 0.32, 0.0, 0.0, 0.04, 0.0], "other_optical_frequencies_cm-1": [108, 112, 126, 174, 269, 273, 312, 325, 346, 367, 374, 403, 451, 486, 494, 501, 531, 532, 544, 629, 645, 645, 697, 730], "highest_polar_longitudinal_frequency_cm-1": 777}, "ground_state": {"method": "r²SCAN+U", "program": "dft", "energy_above_hull_meV_per_atom": 52, "magnetic_order": "ferromagnetic", "kind_of_order_is_decided_in_this_method": false}, "notes_on_the_results": {"notes": ["Of the 13.4 that the ions add to the mean permittivity, 2.86 comes from the vibration at 113 cm⁻¹ (kinetic energy 63% In, 21% Sb and 11% V), 2.27 from that at 294 cm⁻¹ (78% O and 14% Sb) and 1.20 from that at 445 cm⁻¹ (89% O). The polar vibrations' mean frequency, weighted by what each adds and taken over inverse squares, is 190 cm⁻¹.", "The lowest optical vibration's kinetic energy is 54% Sb, 28% O and 18% V, and the highest one's 79% O and 12% V.", "Where the gap without exact exchange is narrow or closed, as it is here, HSE06's electronic permittivity can be far off.", "The structure's symmetry forbids piezoelectricity.", "For comparison, the crystal was relaxed again and calculated wholly in PBEsol, with a U of 2.4 eV on V. Its volume there is 0.1% larger. Its gap on the k-mesh is then 1.04 eV. That gives a mean electronic permittivity of 5.91 and a static one of 19.6, with the lowest vibration at 105 cm⁻¹. That relaxation, and any run in PBEsol with phonons or Berry phases, count in this record's times, but not in its values.", "The remaining notes are on the crystal's structure and ground state.", "The crystal's relaxation began in space group P-31c with 18 atoms in the primitive cell, and didn't keep that symmetry.", "The magnetic order is undecided, since the lowest states are too close to rank with confidence.", "The gap depends on the order: in r²SCAN+U and on the same k-points, another state, with opposed spins and no net moment, has a gap that is 0.10 eV wider."]}, "run_times": {"this_property": ["r²SCAN+U finite-difference Γ-point phonons with their ground state (18 atoms, 108 k-points, spin-polarised): 13 min on 16 vCPUs (Intel Xeon).", "r²SCAN+U single point with Berry-phase polarisation, 28 runs (18 atoms, 256 k-points, spin-polarised): 32 s to 2.1 min each on 16 vCPUs, summing to 35 min.", "HSE06 single point (18 atoms, 48 k-points, spin-polarised): 2.2 min on 16 vCPUs (AMD EPYC).", "HSE06 DFPT permittivity and Born charges with their ground state (18 atoms, 48 k-points, further k-points of its own for the field's response, spin-polarised): 11 min on 32 vCPUs (Intel Xeon).", "PBEsol+U single point, 4 runs (18 atoms, spin-polarised): from 12 s (24 k-points, light settings) to 24 s (48 k-points) on 4 vCPUs (Intel Xeon), summing to 71 s.", "PBEsol+U search for the lowest filling of the orbitals, 2 runs (18 atoms, 18 k-points, spin-polarised, light settings): 13 s to 1.7 min each on 4 vCPUs (Intel Xeon).", "PBEsol+U relaxation, 2 runs (18 atoms, spin-polarised): 20 s (48 k-points, 9 steps) and 32 s (180 k-points, 2 steps) on 16 vCPUs (Intel Xeon).", "PBEsol+U single point with band energies, 3 runs (18 atoms, 180 k-points, spin-polarised): from 23 s (bands at 61 k-points) to 29 s (bands at 80 k-points) on 16 vCPUs (Intel Xeon), summing to 80 s.", "PBEsol+U DFPT Γ-point phonons, permittivity and Born charges with their ground state (18 atoms, 108 k-points, further k-points of its own for the field's response, spin-polarised): 4.6 min on 16 vCPUs (AMD EPYC).", "Together these used 21 vCPU-hours."]}}